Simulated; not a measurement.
{"formula": "Hf4CuGaC2", "space_group": "P-6m2", "property": "orbital make-up of the electronic states", "method": {"name": "r²SCAN, with Löwdin's projections of the states", "program": "our DFT code", "known_error": "In our tests on 61 crystals, our DFT code and VASP agreed within 0.05 eV on a centre and 1 point on a share nine times in ten, but another choice of orbitals often changes a share by 10 to 60% of itself, and typically moves a centre by 0.1 eV, or by 0.3 for an early metal's d and 0.7 for a metal's p."}, "notes": ["Our DFT code projects the states on free atoms' orbitals, made orthogonal by Löwdin's method, and our own script averages over energy, so counts and shares are approximate.", "A shell's centre is the mean energy of the middle 80% of its filled states, over all its element's atoms, and its marks are the means around their 10% and 90% points. Its count includes its share of the bonds, so a formally empty shell has one too.", "Energies are from the Fermi level, and states are counted down to −12 eV, or −17 for Hf 5d, Ga 4s, Ga 4p and C 2p. A shell may have gaps between its marks, so its centre is a mean and needn't be a level. Weight in a distant band can pull a mark far out, and the centre too.", "Densities of states are of both spins, and are converged to about 5%, except beside narrow peaks and in dips. Those at the Fermi level are averaged over about 0.1 eV, so beside a steep edge they take in its tail.", "The rest of the states lies in shells that aren't named, such as most elements' outer s, or in no orbital, as between the atoms. Most metals' empty p shells aren't projected on, so their neighbours' counts and shares take in part of that weight.", "These states are calculated without spin–orbit coupling, which would split Hf 5d."], "structure": {"cell": {"a": 3.267, "c": 13.639}, "sites": [["Hf", "2g", 0, 0, 0.3362], ["Hf", "2h", "1/3", "2/3", 0.1491], ["Cu", "1a", 0, 0, 0], ["Ga", "1d", "1/3", "2/3", 0.5], ["C", "2i", "2/3", "1/3", 0.2458]], "relaxed_in": "r²SCAN", "starting_structure": "a calculated one from the Open Quantum Materials Database"}, "values": {"filled_shells": {"Hf 5d": {"electrons_per_atom": 2.9, "centre_eV": -2.83, "lower_mark_eV": null, "upper_mark_eV": -0.6}, "Cu 3d": {"electrons_per_atom": 9.6, "centre_eV": -3.38, "lower_mark_eV": -3.9, "upper_mark_eV": -2.7}, "Ga 4s": {"electrons_per_atom": 1.2, "centre_eV": -5.93, "lower_mark_eV": -8.2, "upper_mark_eV": -2.8}, "Ga 4p": {"electrons_per_atom": 2.2, "centre_eV": -2.23, "lower_mark_eV": -6.5, "upper_mark_eV": -0.7}, "C 2p": {"electrons_per_atom": 3.3, "centre_eV": -3.51, "lower_mark_eV": -5.3, "upper_mark_eV": -2.2}}, "states_at_the_fermi_level_per_eV_per_atom": 0.5, "mean_states_per_eV_per_atom_in_ranges_from_the_fermi_level": {"−1.5 to 0 eV": 0.52, "−0.3 to 0 eV": 0.38, "0 to 0.3 eV": 0.55, "0 to 1.5 eV": 0.37}, "shares_at_the_fermi_level_percent": {"Hf 5d": 67, "Ga 4p": 6, "C 2p": 5, "Cu 3d": 3, "Ga 4s": 1, "the rest": 19}, "states_at_the_fermi_level_per_eV_per_atom_of_its_element": {"Hf 5d": 0.66, "Cu 3d": 0.14, "Ga 4s": 0.022, "Ga 4p": 0.23, "C 2p": 0.1}}, "ground_state": {"method": "r²SCAN", "program": "our DFT code", "energy_above_hull_meV_per_atom": 114, "magnetic_order": "none"}, "notes_on_the_results": {"notes": ["Part of Hf 5d lies far down, among the s bands, which pull its lower mark down to −7.8 eV, so that isn't given as a value.", "Within 1.5 eV of the Fermi level the density of states, per eV and atom and averaged over about 0.1 eV, is highest (0.98) at −1.45 eV. It stays above half of that from −1.68 to −1.27 eV, which reaches beyond those 1.5 eV. Within 1.5 eV of the Fermi level it is lowest (0.26) at the upper end of that range."]}, "run_times": {"this_property": ["Our DFT code, r²SCAN single point with density of states (8 atoms, 507 k-points, 2,645-point k-mesh for the density of states): 1.7 min on 4 vCPUs (Intel Xeon)."]}}